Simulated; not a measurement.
{"formula": "Fr4ZrSe4", "space_group": "I-42m", "property": "spin–orbit splittings at the band edges", "method": {"name": "r²SCAN with spin–orbit coupling", "program": "dft", "known_error": "In our tests on 11 semiconductors with no atom heavier than tellurium, r²SCAN's split-off energies were typically 5% under the measured ones (in Carrier and Wei, arXiv:cond-mat/0403409), while its gaps are usually too narrow, and its spin splittings have had only one test against measurement (Sakano et al., arXiv:1205.3005)."}, "notes": ["The bands, and so the gap, were made self-consistent with spin–orbit coupling, with no atom moved.", "Coordinates of k are in the reciprocal axes of the conventional cell.", "The remaining notes are on the crystal's structure and ground state.", "Nearly all the compounds of Fr from which the hull is built are copies of like elements' compounds, so a missing competing phase is likelier than usual.", "The gap in r²SCAN+rVV10 is typically 20 to 30% too narrow, by our tests.", "With spin–orbit coupling a gap in r²SCAN+rVV10 is usually too narrow, so it needn't be nearer the real one than the gap without."], "structure": {"cell": {"a": 7.359, "c": 14.6}, "sites": [["Fr", "8i", 0.1941, 0.1941, 0.3548], ["Zr", "2a", 0, 0, 0], ["Se", "8i", 0.1975, 0.1975, 0.1018]], "relaxed_in": "r²SCAN+rVV10", "starting_structure": "a guess, made by putting other elements into another crystal's structure, with its cell estimated from like compounds, by learned potentials and a fit to DFT's volumes"}, "values": {"r²SCAN_gap_without_the_coupling_eV": 2.92, "r²SCAN_gap_with_the_coupling_eV": 2.8, "valence_top_at": "near k = (0.02, 0, 1)", "conduction_bottom_at": "Γ", "valence_split_off_energy_eV": 0.31, "valence_spin_splitting_meV": 3, "valence_spin_splitting_coefficient_α_eV_Å": 0.07, "conduction_spin_splitting_meV": 0, "conduction_spin_splitting_coefficient_α_eV_Å": "under 0.05"}, "ground_state": {"method": "r²SCAN+rVV10", "program": "dft", "energy_above_hull_meV_per_atom": 4, "magnetic_order": "none"}, "notes_on_the_results": {"notes": ["Without the coupling, the valence edge at the zone-boundary point k = (0, 0, 1) has three levels within 70 meV. With it, the second pair of levels there lies 42 meV lower than the first, and the third 340 meV lower. That fits one threefold level which the crystal field has split, with a split-off energy of 314 meV, though the levels' orbitals weren't examined.", "Without the coupling, the conduction edge isn't a threefold level that lies clear of the other bands, so it gets no split-off energy.", "Spins at the valence edge: the band's two branches lie 2.6 meV apart. The edge lies 0.018 Å⁻¹ from the zone-boundary point k = (0, 0, 1), where time reversal makes them meet, and under 1 meV higher than the band there. Near that point they part by 2αk, with a linear coefficient α of 0.07 eV Å across [0 0 1] and next to nothing along it. The spins turn the opposite way to k as k goes round the point, in Dresselhaus's pattern. Their component along any one axis makes up at most 50% of their squared length, with each direction of k weighted by its splitting squared. Rashba's pattern makes up 0% of the spins' squared length, with the same weights.", "Spins at the conduction edge: the band's two branches lie within 1 meV of each other. Near Γ they have no splitting that is linear in k, or one with a coefficient under 0.05 eV Å."]}, "run_times": {"this_property": ["r²SCAN single point, 2 runs (9 atoms): 15 s (5×5×5 k-mesh) and 28 s (3×3×3 k-mesh) on 4 vCPUs.", "r²SCAN single point with band energies, 2 runs (9 atoms, 3×3×3 k-mesh): 49 s (bands at 16 k-points) and 84 s (bands at 40 k-points) on 4 vCPUs (Intel Xeon).", "r²SCAN+SOC single point with band energies (9 atoms, 3×3×3 k-mesh, with a search for the band edges over many further k-points): 5.7 min on 16 vCPUs (Intel Xeon).", "Together these used 1.7 vCPU-hours."]}}